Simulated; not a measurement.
{"formula": "La5V3O7Se6", "space_group": "Pmmn", "property": "lattice thermal conductivity", "of": {"temperature_K": 300}, "method": {"name": "the phonons' Boltzmann equation by relaxation times, with three-phonon and isotope scattering but none by electrons or spins, and wave-like tunnelling between branches, on forces from r²SCAN", "program": "The DFT code and phono3py 4.13, with our own scripts for the force constants", "known_error": "In our tests near 300 K, some in PBEsol, crystals that were too anharmonic for this method or had imaginary modes came out at 0.3 to 4 times the measured value."}, "notes": ["An element's sites are numbered in the order in which the structure lists them.", "The supercells' electrons are smeared by 0.2 eV, which weakens any anomaly that comes from the Fermi surface.", "Wavevectors q are in the reciprocal axes of the conventional cell.", "The remaining notes are on the crystal's structure and ground state.", "One compound that might be among its lowest competing phases, La₁₃V₇O₁₅Se₁₆ (space group Cmc2_1, with 102 atoms in its primitive cell), went uncalculated, so the energy above the hull may be too low.", "Without a U, r²SCAN can turn an insulating oxide or halide with moments into a metal.", "r²SCAN can give a metal moments that are too large, or that the real one lacks, and can choose the wrong order."], "caution": "Some of these results are doubtful; see the notes after them.", "structure": {"origin_choice": 2, "cell": {"a": 3.917, "b": 18.22, "c": 10.526}, "sites": [["La", "2a", 0.25, 0.25, 0.2255], ["La", "4e", 0.25, 0.0847, 0.5906], ["La", "4e", 0.25, 0.6355, 0.0192], ["V", "2b", 0.25, 0.75, 0.3124], ["V", "4e", 0.25, 0.0572, 0.2517], ["O", "2b", 0.25, 0.75, 0.8998], ["O", "4e", 0.25, 0.1274, 0.1157], ["O", "4e", 0.25, 0.5024, 0.3944], ["O", "4e", 0.25, 0.6515, 0.2927], ["Se", "2a", 0.25, 0.25, 0.5347], ["Se", "2a", 0.25, 0.25, 0.8622], ["Se", "4e", 0.25, 0.0148, 0.8553], ["Se", "4e", 0.25, 0.6318, 0.6425]], "relaxed_in": "r²SCAN", "starting_structure": "a measured one from the Crystallography Open Database"}, "values": {"conductivity_W_per_m_K": null}, "ground_state": {"method": "r²SCAN", "program": "dft", "energy_above_hull_meV_per_atom": 0, "magnetic_order": "ferromagnetic", "kind_of_order_is_decided_in_this_method": false}, "notes_on_the_results": {"notes": ["The conductivity isn't settled, since the fitted force constants give imaginary phonons, among them one of 86i cm⁻¹ at q = (1/2, 1/2, 0) (in the Brillouin zone of Pmmn), with 57% of its kinetic energy on La (43% on La2) and 37% on O (20% on O3 and 16% on O2). That may be the fit's error or a real instability.", "With the imaginary modes simply left out, phono3py gives 1.4 W/(m K) at 300 K, as a mean over directions, with principal values from 0.66 to 2.5. That is by relaxation times and tunnelling, and without four-phonon scattering. It may be far off, and counts as no value. In our test in DFT, five real crystals with modes of up to 110i cm⁻¹ came out at 0.3 to 1.9 times their measured conductivities.", "The forces are those of the ferromagnetic state that was calculated, at 0 K. Heat that the spins carry is left out, and so is their scattering of phonons. That scattering would lower the lattice's part, above all where the spins are disordered. In r²SCAN the crystal has no gap, or one of under 0.1 eV. Heat that electrons carry, which is most of a good metal's, is left out, and so is their scattering of phonons. In our test, InAs, InSb and black phosphorus, whose calculated gaps are under 0.1 eV, came within 13% of their measured conductivities. Cu, TiC and θ-TaN came within 15% of the lattice's part in published calculations that have that scattering, but W was 4 times as high. Al was about 2 to 3.5 times as high as published even without it. TiN, HfN, TaC and NbC, which were checked for their high values, were 4 to 9 times as high as published lattice parts.", "Its stability wasn't tested further by a spectrum from frozen waves.", "The remaining notes are on the crystal's structure and ground state.", "The magnetic order is undecided, since the lowest states are too close to rank with confidence.", "The ground state's Fermi level lies about 0.1 eV above a gap of about 0.6 eV, with 2 electrons between them for every 42 atoms."]}, "run_times": {"this_property": ["Drawing of randomly displaced supercells: 2 s on 4 vCPUs (AMD EPYC).", "r²SCAN single point, 21 runs (spin-polarised): from 23 min (126 atoms, 18 k-points) to 77 min (210 atoms, 16 k-points) on 32 vCPUs (Intel Xeon), summing to 14 h.", "r²SCAN single point, 19 runs (spin-polarised): from 17 min (168 atoms, 2×2×2 k-mesh) to 58 min (168 atoms, 12 k-points) on 16 vCPUs, summing to 12 h.", "phono3py, harmonic phonons, after a fit of force constants to given forces (42 atoms, 99 q-points): 3.3 min on 16 vCPUs (AMD EPYC).", "phono3py, phonon Boltzmann transport by relaxation times with three-phonon scattering, after a fit of force constants to given forces (42 atoms, 99 q-points): 5.5 min on 16 vCPUs (AMD EPYC).", "Together these used 633 vCPU-hours."]}}